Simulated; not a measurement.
{"formula": "PdMo(NH3)4O4", "space_group": "I4_1/amd", "property": "band gap", "method": {"name": "HSE06, without phonons or spin–orbit coupling, but for the values that name the coupling", "program": "dft", "known_error": "In our tests on crystals of molecules or rare-gas atoms, HSE06's gap was 2 to 4.6 eV narrower than our G₀W₀'s and 3.8 narrower than one measured band gap, though 0.3 above one edge of absorption."}, "notes": ["If this gap lies between the filled and the empty d levels of Pd, excitations within that shell can absorb light far below it.", "Coordinates of k are in the reciprocal axes of the conventional cell."], "structure": {"origin_choice": 2, "cell": {"a": 7.394, "c": 15.436}, "sites": [["Pd", "4a", 0, 0.75, 0.125], ["Mo", "4b", 0, 0.25, 0.375], ["O", "16h", 0, 0.0538, 0.3094], ["N", "16h", 0, 0.0264, 0.1254], ["H", "16h", 0, 0.0614, 0.19], ["H", "32i", 0.1113, 0.0835, 0.0968]], "relaxed_in": "r²SCAN+rVV10", "starting_structure": "a calculated one from the Materials Project"}, "values": {"band_gap_eV": 5.06, "gap_type": "indirect, but nearly direct", "valence_top_at": "zone-boundary point k = (0.5, 0.5, 0.5)", "conduction_bottom_at": "Γ", "least_direct_gap_eV": 5.08, "least_direct_gap_at": "Γ", "band_gap_with_spin_orbit_eV": 5.01}, "ground_state": {"method": "r²SCAN+rVV10", "program": "dft", "energy_above_hull_meV_per_atom": 0, "band_gap_eV": 3.49, "magnetic_order": "none"}, "notes_on_the_results": {"notes": ["The gap with spin–orbit coupling is HSE06's, less the 0.05 eV that the coupling takes from the gap in r²SCAN on this structure."]}, "run_times": {"this_property": ["HSE06 single point with band energies (44 atoms, 16 k-points, bands at 5 k-points): 26 s on 16 vCPUs (AMD EPYC).", "r²SCAN single point (44 atoms, 3×3×3 k-mesh): 14 s on 4 vCPUs (AMD EPYC).", "r²SCAN single point (44 atoms, 5×5×5 k-mesh): 8 s on 16 vCPUs (AMD EPYC).", "r²SCAN single point with band energies, 3 runs (44 atoms, 3×3×3 k-mesh): from 7 s (bands at 10 k-points) to 11 s (bands at 41 k-points) on 16 vCPUs (AMD EPYC), summing to 27 s.", "r²SCAN single point with band energies (44 atoms, 3×3×3 k-mesh, bands at 5 k-points): 15 s on 4 vCPUs (AMD EPYC).", "r²SCAN+SOC single point with band energies (44 atoms, 3×3×3 k-mesh, with a search for the band edges over many further k-points): 18 s on 16 vCPUs (AMD EPYC).", "Together these used 23 vCPU-minutes.", "Of these, the runs added for a study of the band edges with spin–orbit coupling (methods run: r²SCAN, r²SCAN+SOC) used 16 vCPU-minutes.", "A calculation may also rest on runs that weren't added for it."]}}